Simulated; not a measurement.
{"formula": "BaS6", "space_group": "Pbca", "property": "relaxed structure and formation energy", "method": {"name": "r²SCAN+rVV10", "program": "dft"}, "notes": ["The hull is built from a list of measured and predicted phases of these elements, in the same method. Most of those were relaxed by a learned potential and then loosely by DFT, which in a few left the potential's cell as it was.", "A label such as S1 counts that element's sites, in the structure's order.", "The formation energy is relative to bcc Ba and orthorhombic S₈.", "Our list of phases has no other structure of this formula, so none was compared.", "The gap in r²SCAN+rVV10 is typically 20 to 30% too narrow, by our tests."], "values": {"formation_energy_eV_per_atom": -0.663, "energy_above_hull_meV_per_atom": 92, "cohesive_energy_eV_per_atom": 3.62, "band_gap_eV": 1.27, "gap_is_direct": false, "least_direct_gap_eV": 1.33, "density_g_per_cm3": 3.12, "volume_Å3_per_atom": 25.06, "magnetic_order": "none", "dimensions_of_bonding": 3, "is_polar": false, "nearest_neighbours_Å": {"S–S": 2.04, "Ba–S": 3.18}, "neighbours": {"Ba": "10 S at 3.18 to 3.58 Å [1 more S at 3.77 Å]", "S1 and S4": "2 S at 2.04 to 2.26 Å (97 to 111° apart) and 2 Ba at 3.28 to 3.53 Å", "S2 and S3": "1 S at 2.05 Å and 2 Ba at 3.18 to 3.25 Å", "S5 and S6": "2 S at 2.04 to 2.05 Å (109 to 110° apart) and 1 Ba at 3.46 to 3.58 Å"}, "lowest_mixture_of_other_formulas": [{"formula": "BaS3", "space_group": "P-42_1m", "share_of_atoms": 0.571, "formation_energy_eV_per_atom": -1.321, "structure_is_from": "the Materials Project"}, {"formula": "S", "share_of_atoms": 0.429}], "energy_above_that_mixture_meV_per_atom": 92}, "structure": {"cell": {"a": 7.699, "b": 10.329, "c": 17.651}, "sites": [["Ba", "8c", 0.0083, 0.2069, 0.1287], ["S", "8c", 0.1137, 0.6067, 0.6586], ["S", "8c", 0.1552, 0.118, 0.2932], ["S", "8c", 0.1682, 0.2013, 0.9629], ["S", "8c", 0.1758, 0.0091, 0.59], ["S", "8c", 0.2139, 0.5683, 0.7634], ["S", "8c", 0.2483, 0.0146, 0.9801]], "relaxed_in": "r²SCAN+rVV10", "before_relaxation": {"source": "a calculated one from the Open Quantum Materials Database", "space_group": "Pbca", "cell": {"a": 7.822, "b": 10.521, "c": 17.92}, "sites": [["Ba", "8c", 0, 0.2208, 0.1283], ["S", "8c", 0.1064, 0.5904, 0.6614], ["S", "8c", 0.15, 0.1349, 0.293], ["S", "8c", 0.1563, 0.1983, 0.9612], ["S", "8c", 0.1825, 0, 0.5897], ["S", "8c", 0.2097, 0.5479, 0.7629], ["S", "8c", 0.2479, 0.0184, 0.9808]]}}, "notes_on_the_results": {"notes": ["DFT reaches this structure both by itself and after a learned potential has taken the relaxation's first steps. No distortion of lower symmetry was looked for, except any that an order of spins or orbitals brings, so the crystal may be unstable against one.", "Through its 10 S, Ba shares edges with 2 Ba, and corners with 4 Ba.", "No moments survive from a start with parallel spins.", "The band gap is indirect, from a point near k = (0.07, 0.33, 0) to Γ. At their nearest, the two edges' k-points lie 0.21 Å⁻¹ apart. The least direct gap lies at Γ. Here k is in the reciprocal axes of the conventional cell."], "on_the_method": {"known_error": "On compounds with a large volume per atom in our tests, it missed measured formation enthalpies by 0.06 eV per atom and volumes by 1.7% on average. Its competing phases and elements may have used any of our builds. Put on one zero, their energies agreed within 0.13 meV per atom in nine of ten, but about one magnetic run in fifty ended in another state."}}, "run_times": {"relaxation_and_ground_state": ["The learned potential PET-MAD, first guess at the structure, which DFT may not use (56 atoms): 15 s on 4 vCPUs (AMD EPYC).", "r²SCAN+rVV10 single point, 3 runs (56 atoms): from 13 s (8 k-points, spin-polarised) to 45 s (36 k-points) on 16 vCPUs, summing to 87 s.", "r²SCAN+rVV10 relaxation, 2 runs (56 atoms): 24 s (6 k-points, 8 steps) and 65 s (8 k-points, 14 steps) on 16 vCPUs (Intel Xeon).", "r²SCAN+rVV10 single point with band energies, 4 runs (56 atoms, 8 k-points): from 9 s (bands at 6 k-points) to 23 s (bands at 25 k-points) on 16 vCPUs (AMD EPYC), summing to 60 s.", "Together these used 64 vCPU-minutes."]}}